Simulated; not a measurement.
{"formula": "Fe3Ni4Ir", "space_group": "C2/m", "property": "relaxed structure and formation energy", "method": {"name": "r²SCAN", "program": "dft", "known_error": "On magnetic metals in our tests, it missed measured formation enthalpies by 0.08 eV per atom and volumes by 2% on average. Its competing phases and elements may have used any of our builds. Put on one zero, their energies agreed within 0.13 meV per atom in nine of ten, but about one magnetic run in fifty ended in another state."}, "notes": ["A learned potential took the relaxation's first steps, and DFT finished it. No distortion of lower symmetry was looked for, except any that an order of spins or orbitals brings, so the crystal may be unstable against one.", "The values with spin–orbit coupling rest on a further run, with no atom moved and the spins started along c. All the others leave it out.", "The hull is built from a list of measured and predicted phases of these elements, in the same method. Most of those were relaxed by a learned potential and then loosely by DFT, which in a few left the potential's cell as it was.", "In our tests the cohesive energies of 22 transition metals missed by 0.4 eV per atom on average, and a compound carries its elements' errors in proportion.", "The states at the Fermi level are averaged over about 0.1 eV.", "A label such as Fe1 counts that element's sites, in the structure's order.", "The formation energy is relative to ferromagnetic bcc Fe, ferromagnetic fcc Ni and fcc Ir.", "Our list of phases has no other structure of this formula, so none was compared.", "r²SCAN puts the magnetic metals Cr, Fe and Co too low in energy beside many of their compounds, so one that has been made can seem unstable, most of all where that element is among its competing phases. In our tests, the formation energies of CoSb, Co₂P, Zr₂Co, HfCo₂, FeGe, FeSi and Cr₃Si lay about 0.1 to 0.2 eV per atom above measured ones, but those of Pt's alloys with Cr or Fe (CrPt₃, FePt, FePt₃ and Fe₃Pt) lay about as far below.", "The magnetic orders were compared without spin–orbit coupling, which is strong on Ir, and can change which is lowest.", "r²SCAN can give a metal moments that are too large, or that the real one lacks, and can choose the wrong order."], "structure": {"cell": {"a": 8.079, "b": 3.586, "c": 7.158, "beta": 116.43}, "sites": [["Fe", "2a", 0, 0, 0], ["Fe", "4i", 0.4968, 0, 0.2451], ["Ni", "4i", 0.2471, 0, 0.372], ["Ni", "4i", 0.2532, 0, 0.8774], ["Ir", "2c", 0, 0, 0.5]], "relaxed_in": "r²SCAN", "before_relaxation": {"source": "a calculated one from the Alexandria database", "space_group": "C2/m", "cell": {"a": 8.153, "b": 3.589, "c": 7.178, "beta": 116.15}, "sites": [["Fe", "2a", 0, 0, 0], ["Fe", "4i", 0.4972, 0, 0.2441], ["Ni", "4i", 0.2463, 0, 0.3706], ["Ni", "4i", 0.2525, 0, 0.8779], ["Ir", "2c", 0, 0, 0.5]]}}, "values": {"formation_energy_eV_per_atom": -0.106, "energy_above_hull_meV_per_atom": 42, "cohesive_energy_eV_per_atom": 5.07, "band_gap_eV": 0.0, "states_at_fermi_level_per_eV_per_atom": 0.53, "unenhanced_sommerfeld_coefficient_mJ_per_K2_per_mol_of_atoms": 1.26, "density_g_per_cm3": 10.63, "volume_Å3_per_atom": 11.6, "magnetic_order": "ferromagnetic", "kind_of_order_is_decided_in_this_method": true, "net_moment_μB_per_formula_unit": 12.44, "formation_energy_with_spin_orbit_eV_per_atom": -0.107, "band_gap_with_spin_orbit_eV": 0.0, "states_at_fermi_level_with_spin_orbit_per_eV_per_atom": 0.56, "dimensions_of_bonding": 3, "is_polar": false, "nearest_neighbours_Å": {"Fe–Ni": 2.49, "Fe–Fe": 2.52, "Ni–Ir": 2.54}, "neighbours": {"Fe1": "4 Fe at 2.52 Å and 8 Ni (2 at 2.52, 4 at 2.53 and 2 at 2.56 Å) [cuboctahedron]", "Fe2": "8 Ni at 2.49 to 2.60 Å, 2 Fe at 2.52 Å and 2 Ir at 2.55 Å [cuboctahedron]", "Ni1": "5 Fe (1 at 2.52, 3 at 2.55 and 1 at 2.60 Å), 4 Ni (2 at 2.53 and 2 at 2.55 Å) and 3 Ir (1 at 2.54 and 2 at 2.56 Å) [cuboctahedron]", "Ni2": "7 Fe at 2.49 to 2.56 Å, 4 Ni at 2.53 Å and 1 Ir at 2.56 Å [cuboctahedron]", "Ir": "8 Ni (2 at 2.54 and 6 at 2.56 Å) and 4 Fe at 2.55 Å [cuboctahedron]"}, "shortest_distances_of_other_pairs_Å": {"Ir–Ir": 3.59}, "lowest_mixture_of_other_formulas": [{"formula": "FeNi3", "space_group": "Pm-3m", "share_of_atoms": 0.667, "formation_energy_eV_per_atom": -0.13, "structure_is_from": "the Materials Project"}, {"formula": "FeIr", "space_group": "Pm-3m", "share_of_atoms": 0.167, "formation_energy_eV_per_atom": -0.2, "structure_is_by_analogy": true}, {"formula": "Fe3Ir", "space_group": "P4/mmm", "share_of_atoms": 0.167, "formation_energy_eV_per_atom": -0.164, "structure_is_by_analogy": true}], "energy_above_that_mixture_meV_per_atom": 42}, "run_times": {"relaxation_and_ground_state": ["The learned potential PET-OMat, first guess at the structure, which DFT may not use (8 atoms): 10 s on 4 vCPUs (AMD EPYC).", "r²SCAN single point, 2 runs (8 atoms): 12 s (108 k-points, spin-polarised) and 14 s (480 k-points, light settings) on 4 vCPUs (AMD EPYC).", "r²SCAN single point, 19 runs (spin-polarised): from 8 s (8 atoms, 480 k-points, light settings) to 57 s (16 atoms, 288 k-points, light settings) on 16 vCPUs (AMD EPYC), summing to 6.9 min.", "r²SCAN relaxation, 4 runs (spin-polarised): from 19 s (8 atoms, 432 k-points, 5 steps) to 48 s (16 atoms, 225 k-points, 6 steps) on 16 vCPUs (AMD EPYC), summing to 2.3 min.", "r²SCAN single point with band energies, 2 runs (8 atoms, 960 k-points, bands at 318 k-points, spin-polarised): 30 to 32 s each on 16 vCPUs (AMD EPYC).", "r²SCAN single point with density of states (8 atoms, 240 k-points, 1,920-point k-mesh for the density of states, spin-polarised): 19 s on 16 vCPUs (AMD EPYC).", "r²SCAN+SOC single point with density of states (8 atoms, 240 k-points, 1,920-point k-mesh for the density of states): 41 s on 16 vCPUs (AMD EPYC).", "Together these used 3.0 vCPU-hours."]}}